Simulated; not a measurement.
{"material": "amorphous Ta₁O₁.₈₂N₀.₄₅ on Si", "family": "amorphous insulators on silicon, germanium and other cubic channels", "design": {"channel": "Si", "host": "Ta", "guest": null, "share": 0.1, "nitrogen": 0.2}, "what": "one periodic stack of amorphous Ta₁O₁.₈₂N₀.₄₅ and Si(001), with two interfaces", "formula": "Ta34N18O74Si88", "method": "A stack is periodic, with two abrupt interfaces on Si(001), and has no native oxide, interlayer, hydrogen or fixed charge. The insulator has just enough extra anions to take the electrons of the faces' cut bonds. The insulator was melted and quenched between the faces by the learned potential PET-MAD, with every mass set to 25 u, under restraints that keep the channel whole, its back bonds free of anions, the anions apart and the film unpolarised. Then r²SCAN relaxed it for up to about eight steps at one k-point, with the channel's inner planes held, and lined up the two sides by the potentials at their atoms. The insulator's edges are medians over 6 cells of the glass alone, which PET-MAD quenched and r²SCAN relaxed. They are from PBE0 with 1/ε∞ of exact exchange, in one snapshot of PET-MAD's zero-point and 300 K vibrations. The channel's edges are HSE06's at r²SCAN's lattice, with the valence edge raised as spin–orbit coupling raises r²SCAN's. The code is our DFT code, but for the channel's lattice and spin–orbit shift and the glass's ε∞, which are VASP's.", "check_against_measurements": {"summary": "This method failed its check, against internal photoemission from one group on 12 channels and photoemission from seven groups on silicon. Between channels, a change in the insulator's conduction edge over the channel's valence edge was 0.68 eV off (root mean square), where 0.5 was allowed and predicting no change gives 0.70. A change of insulator was 0.69 eV off for electrons, against 0.64, and 0.87 for holes, against 0.92. Without silica, both were about twice as far off as predicting no change. Against internal photoemission, the conduction edges of insulators other than silica lay 0.5 eV too low on silicon, on average, and 0.5 eV too high on germanium. Barriers for holes were 0.7 eV too high on average, and Al₂O₃'s and HfO₂'s on silicon 0.9 to 2.3 eV too high. Nine of the alloy channels weren't compared, SiGe among them. The channel's gap, which the barrier for electrons subtracts, is unchecked, as are the density, the permittivity and the bonds.", "properties": {}}, "caveats": ["The potential feels no long-range field, and it sets where the ions near the interface end up, and so the interface's dipole. Melting eight pairs again in r²SCAN moved their mean barriers by up to 0.7 eV, and the standard errors leave that out.", "A stack has a gap if r²SCAN gives it over 0.3 eV at its one k-point. The others are averaged in, and the mean is unsound if they are the majority.", "By our own rule, a cell is partly crystallised if its cations' strongest Bragg peak is over half a perfect crystal's. Glassy ones have 0.15 to 0.4 of it, and some lie between.", "The hybrid's gaps of these glasses can miss those of real films by about 2 eV either way. Silica's is 9.9 eV against a measured 8.9 (Afanas'ev and Stesmans, 2000)."], "against_photoemission": "This very pair wasn't compared. In the check's Ta₂O₅ on Si, the barrier for holes is 0.53 eV above one group's measured value. Nitrogen moves the valence edge, and this design may miss by another amount.", "this_stack": {"electron_barrier_ev": 0.376, "hole_barrier_ev": 2.682, "r2scan_gap_at_one_k_point_ev": 0.699}, "mean_of_all_stacks": {"electron_barrier_ev": 0.423, "hole_barrier_ev": 2.636, "percent_with_a_gap": 70.0}, "partly_crystallised": false, "strongest_bragg_peak_of_the_cations": 0.22, "mean_atom_of_the_channel_faces": {"bonds_to_insulator_anions": 2.0, "bonds_to_insulator_cations": 0.062, "bonds_along_the_face": 0.0, "share_with_under_four_bonds": 0.0}, "largest_force_left_ev_angstrom": 0.396, "quench_ps": 13.8, "structure_from_learned_potential": {"lattice_angstrom": [[10.88, 0.0, 0.0], [0.0, 10.88, 0.0], [0.0, 0.0, 31.509]], "sites_fractional": [["Si", 0.0032, 0.0481, 0.4369], ["Si", 0.2389, 0.2347, 0.4408], ["Si", 0.0216, 0.5297, 0.4319], ["Si", 0.2291, 0.7374, 0.4275], ["Si", 0.5139, 0.029, 0.4303], ["Si", 0.7258, 0.2272, 0.4264], ["Si", 0.513, 0.5199, 0.4321], ["Si", 0.7066, 0.7381, 0.4271], ["Si", 0.1307, 0.3774, 0.3936], ["Si", 0.3697, 0.1349, 0.39], ["Si", 0.1125, 0.8891, 0.3934], ["Si", 0.3724, 0.6256, 0.3875], ["Si", 0.6203, 0.3789, 0.3886], ["Si", 0.8707, 0.1266, 0.385], ["Si", 0.6113, 0.8824, 0.385], ["Si", 0.8695, 0.6319, 0.3907], ["Si", 0.0038, 0.2553, 0.3466], ["Si", 0.2471, 0.002, 0.3477], ["Si", 0.9977, 0.7563, 0.3474], ["Si", 0.2491, 0.4972, 0.346], ["Si", 0.4971, 0.2529, 0.3455], ["Si", 0.7495, 0.9968, 0.3439], ["Si", 0.4951, 0.749, 0.3437], ["Si", 0.7512, 0.5011, 0.3463], ["Si", 0.125, 0.125, 0.3021], ["Si", 0.375, 0.375, 0.3021], ["Si", 0.125, 0.625, 0.3021], ["Si", 0.375, 0.875, 0.3021], ["Si", 0.625, 0.125, 0.3021], ["Si", 0.875, 0.375, 0.3021], ["Si", 0.625, 0.625, 0.3021], ["Si", 0.875, 0.875, 0.3021], ["Si", 0.0, 0.0, 0.259], ["Si", 0.25, 0.25, 0.259], ["Si", 0.0, 0.5, 0.259], ["Si", 0.25, 0.75, 0.259], ["Si", 0.5, 0.0, 0.259], ["Si", 0.75, 0.25, 0.259], ["Si", 0.5, 0.5, 0.259], ["Si", 0.75, 0.75, 0.259], ["Si", 0.125, 0.375, 0.2158], ["Si", 0.375, 0.125, 0.2158], ["Si", 0.125, 0.875, 0.2158], ["Si", 0.375, 0.625, 0.2158], ["Si", 0.625, 0.375, 0.2158], ["Si", 0.875, 0.125, 0.2158], ["Si", 0.625, 0.875, 0.2158], ["Si", 0.875, 0.625, 0.2158], ["Si", 0.0, 0.25, 0.1726], ["Si", 0.25, 0.0, 0.1726], ["Si", 0.0, 0.75, 0.1726], ["Si", 0.25, 0.5, 0.1726], ["Si", 0.5, 0.25, 0.1726], ["Si", 0.75, 0.0, 0.1726], ["Si", 0.5, 0.75, 0.1726], ["Si", 0.75, 0.5, 0.1726], ["Si", 0.125, 0.125, 0.1295], ["Si", 0.375, 0.375, 0.1295], ["Si", 0.125, 0.625, 0.1295], ["Si", 0.375, 0.875, 0.1295], ["Si", 0.625, 0.125, 0.1295], ["Si", 0.875, 0.375, 0.1295], ["Si", 0.625, 0.625, 0.1295], ["Si", 0.875, 0.875, 0.1295], ["Si", 0.9995, 0.0011, 0.0843], ["Si", 0.2535, 0.2468, 0.0846], ["Si", 0.0001, 0.5021, 0.0869], ["Si", 0.2545, 0.7465, 0.0874], ["Si", 0.4999, 0.9996, 0.0858], ["Si", 0.75, 0.248, 0.0844], ["Si", 0.5015, 0.4959, 0.0846], ["Si", 0.749, 0.7547, 0.0852], ["Si", 0.1246, 0.3744, 0.0444], ["Si", 0.3763, 0.1181, 0.04], ["Si", 0.1364, 0.876, 0.0451], ["Si", 0.3738, 0.6204, 0.0422], ["Si", 0.6239, 0.3714, 0.0395], ["Si", 0.8733, 0.1224, 0.0388], ["Si", 0.6253, 0.88, 0.0409], ["Si", 0.8807, 0.6344, 0.0437], ["Si", 0.9833, 0.2742, 0.9999], ["Si", 0.2766, 0.967, 0.9967], ["Si", 0.0308, 0.7405, 0.0018], ["Si", 0.2204, 0.5195, 0.0002], ["Si", 0.5179, 0.2188, 0.9954], ["Si", 0.7225, 0.0241, 0.9934], ["Si", 0.4854, 0.7608, 0.0007], ["Si", 0.7794, 0.4871, 0.0029], ["Ta", 0.9049, 0.5896, 0.527], ["N", 0.345, 0.2651, 0.5813], ["O", 0.1463, 0.5216, 0.7659], ["O", 0.0384, 0.2036, 0.6694], ["Ta", 0.4814, 0.1985, 0.6183], ["O", 0.8098, 0.2783, 0.4654], ["O", 0.0797, 0.931, 0.6658], ["O", 0.768, 0.076, 0.7723], ["O", 0.4834, 0.6408, 0.8816], ["O", 0.2738, 0.5273, 0.8656], ["O", 0.5418, 0.6886, 0.9602], ["Ta", 0.0081, 0.9251, 0.5229], ["N", 0.3812, 0.5944, 0.6168], ["N", 0.4119, 0.397, 0.7644], ["Ta", 0.2184, 0.4019, 0.8993], ["O", 0.0511, 0.3898, 0.89], ["Ta", 0.7412, 0.1994, 0.8192], ["O", 0.1152, 0.1477, 0.4421], ["Ta", 0.4053, 0.3658, 0.5253], ["O", 0.1778, 0.9979, 0.8657], ["O", 0.4621, 0.4566, 0.476], ["O", 0.1567, 0.1169, 0.5987], ["O", 0.8058, 0.8222, 0.7935], ["Ta", 0.8123, 0.9488, 0.8948], ["O", 0.2464, 0.7816, 0.5569], ["Ta", 0.3084, 0.5179, 0.7414], ["N", 0.7046, 0.063, 0.8637], ["O", 0.0599, 0.2297, 0.5308], ["O", 0.3769, 0.902, 0.7207], ["O", 0.4537, 0.2585, 0.9499], ["Ta", 0.3024, 0.4265, 0.6149], ["O", 0.4619, 0.3769, 0.6409], ["Ta", 0.7241, 0.6796, 0.8211], ["O", 0.4085, 0.6611, 0.7449], ["O", 0.7761, 0.2751, 0.9188], ["Ta", 0.9988, 0.7726, 0.6805], ["O", 0.4467, 0.9748, 0.4716], ["O", 0.5692, 0.3533, 0.5532], ["N", 0.5005, 0.794, 0.533], ["Ta", 0.5795, 0.4317, 0.7586], ["N", 0.7914, 0.1821, 0.5614], ["N", 0.8913, 0.2506, 0.8384], ["N", 0.9593, 0.5886, 0.5821], ["Ta", 0.5507, 0.9456, 0.854], ["O", 0.8596, 0.5933, 0.7868], ["O", 0.7238, 0.8228, 0.4705], ["Ta", 0.0928, 0.8852, 0.9097], ["O", 0.8389, 0.4023, 0.5389], ["O", 0.0088, 0.8289, 0.9606], ["N", 0.2227, 0.0027, 0.9466], ["Ta", 0.5976, 0.2366, 0.9105], ["O", 0.7732, 0.9416, 0.9526], ["Ta", 0.3339, 0.7233, 0.8685], ["O", 0.7381, 0.5976, 0.8728], ["O", 0.4756, 0.983, 0.8012], ["Ta", 0.9326, 0.248, 0.8982], ["O", 0.6242, 0.5593, 0.7953], ["Ta", 0.2795, 0.7388, 0.612], ["O", 0.6016, 0.8786, 0.7299], ["Ta", 0.9988, 0.3741, 0.6672], ["O", 0.1403, 0.7169, 0.6452], ["O", 0.6147, 0.6271, 0.4437], ["O", 0.9618, 0.7545, 0.5114], ["O", 0.2911, 0.4802, 0.6856], ["Ta", 0.8945, 0.2235, 0.5156], ["O", 0.6414, 0.9597, 0.647], ["Ta", 0.7623, 0.9219, 0.7491], ["O", 0.8832, 0.3845, 0.9919], ["O", 0.6188, 0.2866, 0.8518], ["N", 0.9639, 0.5728, 0.6812], ["O", 0.3837, 0.8637, 0.9861], ["Ta", 0.5395, 0.5609, 0.6497], ["O", 0.1368, 0.406, 0.6288], ["Ta", 0.4354, 0.8257, 0.7707], ["O", 0.5436, 0.7287, 0.6651], ["O", 0.9842, 0.9651, 0.5791], ["O", 0.1275, 0.6328, 0.4385], ["O", 0.257, 0.4551, 0.9546], ["O", 0.6882, 0.8284, 0.8724], ["O", 0.9441, 0.0709, 0.9016], ["O", 0.4413, 0.0858, 0.6601], ["O", 0.962, 0.3871, 0.7281], ["Ta", 0.8529, 0.5827, 0.6293], ["O", 0.8545, 0.0707, 0.6374], ["Ta", 0.6666, 0.793, 0.5263], ["O", 0.7344, 0.6336, 0.5313], ["O", 0.4852, 0.1049, 0.8846], ["Ta", 0.3058, 0.0594, 0.8969], ["N", 0.6778, 0.5336, 0.614], ["O", 0.5981, 0.4925, 0.703], ["O", 0.9785, 0.4992, 0.4805], ["Ta", 0.6158, 0.5814, 0.9177], ["O", 0.9446, 0.8478, 0.8759], ["N", 0.4067, 0.8888, 0.8838], ["O", 0.3723, 0.8684, 0.6321], ["O", 0.5721, 0.78, 0.8096], ["O", 0.7402, 0.9103, 0.5625], ["Ta", 0.4956, 0.9059, 0.6737], ["Ta", 0.7186, 0.0475, 0.6001], ["O", 0.0387, 0.7254, 0.7365], ["O", 0.6228, 0.1276, 0.4438], ["Ta", 0.3553, 0.8843, 0.5154], ["Ta", 0.2223, 0.1376, 0.5423], ["O", 0.744, 0.5542, 0.9588], ["O", 0.2923, 0.7813, 0.4708], ["N", 0.8648, 0.3848, 0.6305], ["N", 0.1664, 0.9837, 0.5111], ["N", 0.6302, 0.1319, 0.97], ["O", 0.556, 0.0886, 0.5799], ["O", 0.2699, 0.2387, 0.888], ["O", 0.1197, 0.6251, 0.9875], ["N", 0.9243, 0.0471, 0.4865], ["O", 0.6571, 0.2356, 0.628], ["N", 0.2989, 0.2502, 0.4924], ["Ta", 0.0277, 0.0612, 0.6336], ["Ta", 0.9826, 0.5549, 0.7467], ["O", 0.0325, 0.2375, 0.9534], ["O", 0.8806, 0.8931, 0.7097], ["O", 0.3563, 0.0273, 0.5512], ["O", 0.5723, 0.4201, 0.9167], ["N", 0.1904, 0.7509, 0.9012], ["O", 0.313, 0.775, 0.8104], ["Ta", 0.7288, 0.3503, 0.585], ["O", 0.8601, 0.7563, 0.6427], ["O", 0.3018, 0.4764, 0.5521], ["O", 0.6815, 0.2999, 0.7694]]}, "structure_after_r2scan": {"lattice_angstrom": [[10.88, 0.0, 0.0], [0.0, 10.88, 0.0], [0.0, 0.0, 31.509]], "sites_fractional": [["Si", 0.0114, 0.04, 0.4356], ["Si", 0.2438, 0.2287, 0.4399], ["Si", 0.0283, 0.5236, 0.4307], ["Si", 0.2344, 0.7292, 0.4274], ["Si", 0.5221, 0.0218, 0.4288], ["Si", 0.7317, 0.2201, 0.4265], ["Si", 0.5192, 0.5162, 0.4318], ["Si", 0.7131, 0.7324, 0.4265], ["Si", 0.1351, 0.3729, 0.393], ["Si", 0.3748, 0.1289, 0.3902], ["Si", 0.1192, 0.8828, 0.3936], ["Si", 0.3764, 0.6205, 0.3873], ["Si", 0.6262, 0.3745, 0.3895], ["Si", 0.8754, 0.1215, 0.3848], ["Si", 0.6179, 0.8768, 0.3844], ["Si", 0.8744, 0.6267, 0.391], ["Si", 0.0047, 0.2539, 0.3462], ["Si", 0.2485, 0.0008, 0.3473], ["Si", 0.999, 0.7548, 0.3473], ["Si", 0.2501, 0.496, 0.3454], ["Si", 0.4986, 0.2523, 0.3457], ["Si", 0.7507, 0.9962, 0.3432], ["Si", 0.4959, 0.7478, 0.3436], ["Si", 0.7518, 0.5001, 0.3461], ["Si", 0.125, 0.125, 0.3021], ["Si", 0.375, 0.375, 0.3021], ["Si", 0.125, 0.625, 0.3021], ["Si", 0.375, 0.875, 0.3021], ["Si", 0.625, 0.125, 0.3021], ["Si", 0.875, 0.375, 0.3021], ["Si", 0.625, 0.625, 0.3021], ["Si", 0.875, 0.875, 0.3021], ["Si", 0.0, 0.0, 0.259], ["Si", 0.25, 0.25, 0.259], ["Si", 0.0, 0.5, 0.259], ["Si", 0.25, 0.75, 0.259], ["Si", 0.5, 0.0, 0.259], ["Si", 0.75, 0.25, 0.259], ["Si", 0.5, 0.5, 0.259], ["Si", 0.75, 0.75, 0.259], ["Si", 0.125, 0.375, 0.2158], ["Si", 0.375, 0.125, 0.2158], ["Si", 0.125, 0.875, 0.2158], ["Si", 0.375, 0.625, 0.2158], ["Si", 0.625, 0.375, 0.2158], ["Si", 0.875, 0.125, 0.2158], ["Si", 0.625, 0.875, 0.2158], ["Si", 0.875, 0.625, 0.2158], ["Si", 0.0, 0.25, 0.1726], ["Si", 0.25, 0.0, 0.1726], ["Si", 0.0, 0.75, 0.1726], ["Si", 0.25, 0.5, 0.1726], ["Si", 0.5, 0.25, 0.1726], ["Si", 0.75, 0.0, 0.1726], ["Si", 0.5, 0.75, 0.1726], ["Si", 0.75, 0.5, 0.1726], ["Si", 0.125, 0.125, 0.1295], ["Si", 0.375, 0.375, 0.1295], ["Si", 0.125, 0.625, 0.1295], ["Si", 0.375, 0.875, 0.1295], ["Si", 0.625, 0.125, 0.1295], ["Si", 0.875, 0.375, 0.1295], ["Si", 0.625, 0.625, 0.1295], ["Si", 0.875, 0.875, 0.1295], ["Si", 0.9981, 0.0028, 0.0852], ["Si", 0.2518, 0.2474, 0.0853], ["Si", 0.9987, 0.5031, 0.0875], ["Si", 0.2534, 0.7465, 0.0878], ["Si", 0.4971, 0.0013, 0.0861], ["Si", 0.7484, 0.2514, 0.0853], ["Si", 0.5007, 0.4979, 0.0855], ["Si", 0.7472, 0.7566, 0.0859], ["Si", 0.1227, 0.3742, 0.0454], ["Si", 0.3724, 0.1206, 0.0398], ["Si", 0.1337, 0.877, 0.0464], ["Si", 0.3718, 0.6188, 0.0429], ["Si", 0.6244, 0.3775, 0.0403], ["Si", 0.8711, 0.1261, 0.0405], ["Si", 0.6228, 0.8818, 0.0419], ["Si", 0.8784, 0.6362, 0.0448], ["Si", 0.9795, 0.2766, 0.0017], ["Si", 0.2753, 0.9632, 0.9984], ["Si", 0.0298, 0.7393, 0.0042], ["Si", 0.2176, 0.5182, 0.0017], ["Si", 0.5167, 0.2289, 0.9986], ["Si", 0.719, 0.0319, 0.9971], ["Si", 0.4838, 0.7598, 0.0031], ["Si", 0.78, 0.4915, 0.003], ["Ta", 0.9167, 0.5708, 0.5255], ["N", 0.3608, 0.2484, 0.5809], ["O", 0.1649, 0.4839, 0.7676], ["O", 0.0672, 0.1807, 0.6649], ["Ta", 0.4973, 0.1774, 0.6184], ["O", 0.8185, 0.2639, 0.4662], ["O", 0.0979, 0.907, 0.6658], ["O", 0.8045, 0.0381, 0.7789], ["O", 0.4753, 0.6392, 0.8851], ["O", 0.2711, 0.5174, 0.8659], ["O", 0.5404, 0.6832, 0.9633], ["Ta", 0.0218, 0.9057, 0.5208], ["N", 0.4022, 0.5752, 0.6189], ["N", 0.42, 0.3584, 0.7601], ["Ta", 0.2153, 0.3923, 0.9005], ["O", 0.0502, 0.3727, 0.8893], ["Ta", 0.7447, 0.1679, 0.8204], ["O", 0.1185, 0.1441, 0.4439], ["Ta", 0.4194, 0.3531, 0.524], ["O", 0.1649, 0.9928, 0.8674], ["O", 0.4719, 0.4503, 0.4764], ["O", 0.1828, 0.0836, 0.5973], ["O", 0.8193, 0.7745, 0.7948], ["Ta", 0.8064, 0.9291, 0.9004], ["O", 0.268, 0.7699, 0.5579], ["Ta", 0.3192, 0.4831, 0.7387], ["N", 0.7141, 0.0329, 0.8631], ["O", 0.0721, 0.211, 0.5328], ["O", 0.4068, 0.8774, 0.7233], ["O", 0.4591, 0.2809, 0.9531], ["Ta", 0.3196, 0.4073, 0.6141], ["O", 0.4791, 0.3565, 0.6414], ["Ta", 0.74, 0.6198, 0.8122], ["O", 0.4125, 0.629, 0.7428], ["O", 0.7781, 0.2671, 0.9212], ["Ta", 0.0218, 0.7461, 0.6804], ["O", 0.4592, 0.9598, 0.4701], ["O", 0.5828, 0.3349, 0.553], ["N", 0.5156, 0.78, 0.5332], ["Ta", 0.5895, 0.3791, 0.7548], ["N", 0.8042, 0.1631, 0.5603], ["N", 0.8876, 0.2343, 0.8404], ["N", 0.9761, 0.5699, 0.5805], ["Ta", 0.5441, 0.939, 0.8669], ["O", 0.8751, 0.5411, 0.7799], ["O", 0.7368, 0.815, 0.4701], ["Ta", 0.0846, 0.875, 0.9103], ["O", 0.8518, 0.3847, 0.5388], ["O", 0.0037, 0.8232, 0.962], ["N", 0.2161, 0.9937, 0.9482], ["Ta", 0.5989, 0.2461, 0.9148], ["O", 0.7758, 0.9465, 0.9588], ["Ta", 0.3232, 0.7064, 0.8688], ["O", 0.7435, 0.6054, 0.8699], ["O", 0.5085, 0.9284, 0.8084], ["Ta", 0.9328, 0.2311, 0.9002], ["O", 0.6438, 0.4788, 0.7986], ["Ta", 0.304, 0.7225, 0.612], ["O", 0.6302, 0.8604, 0.7306], ["Ta", 0.0218, 0.3488, 0.6623], ["O", 0.1642, 0.6968, 0.6446], ["O", 0.6185, 0.625, 0.4448], ["O", 0.9742, 0.7349, 0.5102], ["O", 0.2915, 0.4444, 0.6828], ["Ta", 0.9082, 0.2045, 0.5144], ["O", 0.6662, 0.9425, 0.6483], ["Ta", 0.7899, 0.8894, 0.7527], ["O", 0.8833, 0.3888, 0.9917], ["O", 0.6211, 0.2556, 0.854], ["N", 0.9885, 0.5449, 0.6784], ["O", 0.3828, 0.8618, 0.9871], ["Ta", 0.5608, 0.54, 0.6503], ["O", 0.1503, 0.3875, 0.6215], ["Ta", 0.4583, 0.7884, 0.7719], ["O", 0.57, 0.7071, 0.6663], ["O", 0.0018, 0.9422, 0.5772], ["O", 0.1314, 0.6278, 0.4406], ["O", 0.2469, 0.4521, 0.9554], ["O", 0.6535, 0.8219, 0.8942], ["O", 0.9416, 0.0553, 0.9058], ["O", 0.4645, 0.0667, 0.6617], ["O", 0.9902, 0.3524, 0.7234], ["Ta", 0.8737, 0.5594, 0.6278], ["O", 0.8771, 0.0517, 0.6362], ["Ta", 0.682, 0.7783, 0.5254], ["O", 0.7485, 0.6183, 0.5313], ["O", 0.4859, 0.0932, 0.8938], ["Ta", 0.2961, 0.0487, 0.8986], ["N", 0.6966, 0.5108, 0.6137], ["O", 0.6173, 0.4656, 0.7032], ["O", 0.9875, 0.481, 0.4788], ["Ta", 0.6219, 0.5964, 0.9175], ["O", 0.9342, 0.8316, 0.8789], ["N", 0.3851, 0.8804, 0.8849], ["O", 0.3989, 0.8476, 0.6341], ["O", 0.5937, 0.7071, 0.7994], ["O", 0.7571, 0.8926, 0.5627], ["Ta", 0.5228, 0.8861, 0.6755], ["Ta", 0.7378, 0.0305, 0.6001], ["O", 0.0636, 0.6888, 0.7354], ["O", 0.6278, 0.1219, 0.4444], ["Ta", 0.3717, 0.8698, 0.5138], ["Ta", 0.2373, 0.1217, 0.5407], ["O", 0.7476, 0.5616, 0.9585], ["O", 0.3032, 0.7665, 0.4708], ["N", 0.8825, 0.3627, 0.6282], ["N", 0.1802, 0.9683, 0.5106], ["N", 0.6271, 0.1403, 0.9731], ["O", 0.5707, 0.0647, 0.5815], ["O", 0.2735, 0.2311, 0.8909], ["O", 0.1194, 0.6259, 0.9894], ["N", 0.9373, 0.032, 0.4862], ["O", 0.6742, 0.2145, 0.6273], ["N", 0.3084, 0.2416, 0.4918], ["Ta", 0.0497, 0.035, 0.6317], ["Ta", 0.0084, 0.5171, 0.7431], ["O", 0.0293, 0.2336, 0.9556], ["O", 0.9075, 0.8612, 0.7129], ["O", 0.3765, 0.0178, 0.5471], ["O", 0.589, 0.4294, 0.9136], ["N", 0.1771, 0.7382, 0.9001], ["O", 0.3272, 0.7525, 0.8101], ["Ta", 0.742, 0.3322, 0.5839], ["O", 0.8808, 0.7313, 0.6443], ["O", 0.3214, 0.4642, 0.5529], ["O", 0.6738, 0.2357, 0.7659]]}, "definitions": "The barrier for holes is the channel's valence edge less the insulator's, and that for electrons is the insulator's conduction edge less the channel's. By our own rule, the glass's valence edge passes over one filled level for every 20 anions, which in oxides usually puts it 0.2 to 0.7 eV under the highest, and with nitrogen can put it further. Its conduction edge passes over up to as many empty levels that are spread over fewer than ten atoms.", "run_times": ["r²SCAN and HSE06 on the channel's crystal in our DFT code (8 atoms): 26 s on 16 vCPUs (Intel Xeon).", "melt, quench and vibrations of the glass with PET-MAD, 6 runs (98 atoms): 875 to 1,927 s each on 4 vCPUs (AMD EPYC, Intel Xeon).", "r²SCAN relaxation of the glass in our DFT code, 6 runs (98 atoms): 231 to 606 s each on 16 vCPUs (AMD EPYC, Intel Xeon).", "levels of the glass in our DFT code, once with HSE06 and twice with dielectric-dependent PBE0, 6 runs (98 atoms): 158 to 317 s each on 16 vCPUs (AMD EPYC).", "melt and quench of the insulator on the channel with PET-MAD, 10 runs (214 atoms): 922 to 1,298 s each on 16 vCPUs (AMD EPYC).", "r²SCAN relaxation of the stack in our DFT code, 10 runs (214 atoms): 114 to 263 s each on 16 vCPUs (AMD EPYC, Intel Xeon)."]}